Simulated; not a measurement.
{"material": "amorphous Y₀.₈Ga₀.₂O₀.₉₁N₀.₃₉ on 4H-SiC", "family": "amorphous insulators on GaN and silicon carbide", "design": {"channel": "4H-SiC", "host": "Y", "guest": "Ga", "share": 0.2, "nitrogen": 0.3}, "what": "one periodic stack of amorphous Y₀.₈Ga₀.₂O₀.₉₁N₀.₃₉ and 4H-SiC(0001), with two interfaces", "formula": "Ga9Y36C120H24N21O48Si120", "method": "Quenched from the melt with the learned potential PET-MAD, and partly relaxed in r²SCAN with the channel's inner planes held. The barriers use this stack's line-up, HSE06 edges for the channel, and dielectric-dependent PBE0 edges for the vibrating glass. The channel is two mirrored halves, whose backs are capped with hydrogen and face each other across a gap.", "check_against_measurements": {"summary": "Barriers for holes were compared with 18 photoemission values from three groups, mostly of simple oxides on GaN. A change of insulator within one group's values was 0.63 eV off, against 1.03 eV for predicting no change, but among the metal oxides alone it was hardly better than predicting no change. Barriers for electrons failed the same check (1.6 eV off, no better than no change), and oxynitrides, the interface's own dipole and the other properties are unchecked.", "properties": {"barrier for holes": {"bar": "missed, with an error in a change of 0.63 eV, where 0.5 was allowed and predicting no change gives 1.03", "least_change_taken_as_resolved": "0.65 eV"}}, "failed": {"barrier for electrons": "an error in a change of 1.63 eV, against a bar of 0.50 and 1.60 for predicting no change"}}, "known_limit": "Against 12 measured cases on GaN and SiC, ten of this method's conduction edges were within about 0.8 eV, as often high as low. MgO's was about 3 eV too low, and that of an oxide of Al and Ti 1.5 eV too high. So a change in the barrier for electrons between insulators was no better than predicting none.", "caveats": ["By our own rule, a cell is partly crystallised if its cations' strongest Bragg peak is over half a perfect crystal's. Glassy ones have 0.15 to 0.4 of it, and some lie between.", "The hybrid's gaps of these glasses can miss those of real films by about 2 eV either way. Silica's is 9.9 eV against a measured 8.9 (Afanas'ev and Stesmans, 2000), and MgO's barriers on GaN are 2.3 eV for holes and 0.1 for electrons, against a measured 1.2 and 2.8 (Supardan and colleagues, 2019)."], "quench_ps": 13.8, "partly_crystallised": false, "strongest_bragg_peak_of_the_cations": 0.294, "barriers_ev": {"electrons": -0.057, "holes": 0.724}, "r2scan_gap_at_one_k_point_ev": 0.238, "largest_force_left_ev_angstrom": 0.103, "structure_from_learned_potential": {"lattice_angstrom": [[9.228, 5.328, 0.0], [-9.228, 5.328, 0.0], [0.0, 0.0, 47.379]], "sites_fractional": [["Si", 0.9956, 0.4975, 0.5772], ["Si", 0.1662, 0.8415, 0.5773], ["Si", 0.9977, 0.0033, 0.5799], ["Si", 0.1673, 0.3348, 0.5786], ["Si", 0.3247, 0.6666, 0.5773], ["Si", 0.3377, 0.1693, 0.5802], ["Si", 0.4993, 0.5051, 0.5792], ["Si", 0.6667, 0.832, 0.579], ["Si", 0.5029, 0.9976, 0.5837], ["Si", 0.6638, 0.3325, 0.5798], ["Si", 0.8336, 0.6652, 0.579], ["Si", 0.8328, 0.1689, 0.5779], ["C", 0.1606, 0.6693, 0.5647], ["C", 0.3385, 0.003, 0.5666], ["C", 0.1675, 0.1671, 0.5666], ["C", 0.331, 0.5017, 0.5653], ["C", 0.4982, 0.832, 0.5664], ["C", 0.4997, 0.3363, 0.5658], ["C", 0.668, 0.6677, 0.5652], ["C", 0.8323, 0.0014, 0.5657], ["C", 0.6643, 0.1659, 0.5666], ["C", 0.8299, 0.4975, 0.5652], ["C", 0.9973, 0.8366, 0.5654], ["C", 0.0008, 0.3335, 0.5647], ["Si", 0.1655, 0.6673, 0.5249], ["Si", 0.3354, 0.0011, 0.5261], ["Si", 0.1669, 0.1664, 0.5259], ["Si", 0.3332, 0.5002, 0.5253], ["Si", 0.4998, 0.8337, 0.526], ["Si", 0.5001, 0.3338, 0.5258], ["Si", 0.6669, 0.6667, 0.5255], ["Si", 0.8332, 0.9999, 0.5255], ["Si", 0.6653, 0.1661, 0.5261], ["Si", 0.832, 0.4993, 0.5254], ["Si", 0.9991, 0.834, 0.5254], ["Si", 0.0001, 0.3332, 0.525], ["C", 0.1667, 0.5, 0.5121], ["C", 0.3333, 0.8333, 0.5121], ["C", 0.1667, 1.0, 0.5121], ["C", 0.3333, 0.3333, 0.5121], ["C", 0.5, 0.6667, 0.5121], ["C", 0.5, 0.1667, 0.5121], ["C", 0.6667, 0.5, 0.5121], ["C", 0.8333, 0.8333, 0.5121], ["C", 0.6667, 1.0, 0.5121], ["C", 0.8333, 0.3333, 0.5121], ["C", 0.0, 0.6667, 0.5121], ["C", 0.0, 0.1667, 0.5121], ["Si", 0.1667, 0.5, 0.4721], ["Si", 0.3333, 0.8333, 0.4721], ["Si", 0.1667, 1.0, 0.4721], ["Si", 0.3333, 0.3333, 0.4721], ["Si", 0.5, 0.6667, 0.4721], ["Si", 0.5, 0.1667, 0.4721], ["Si", 0.6667, 0.5, 0.4721], ["Si", 0.8333, 0.8333, 0.4721], ["Si", 0.6667, 1.0, 0.4721], ["Si", 0.8333, 0.3333, 0.4721], ["Si", 0.0, 0.6667, 0.4721], ["Si", 0.0, 0.1667, 0.4721], ["C", 0.1667, 0.6667, 0.4588], ["C", 0.3333, 0.0, 0.4588], ["C", 0.1667, 0.1667, 0.4588], ["C", 0.3333, 0.5, 0.4588], ["C", 0.5, 0.8333, 0.4588], ["C", 0.5, 0.3333, 0.4588], ["C", 0.6667, 0.6667, 0.4588], ["C", 0.8333, 0.0, 0.4588], ["C", 0.6667, 0.1667, 0.4588], ["C", 0.8333, 0.5, 0.4588], ["C", 0.0, 0.8333, 0.4588], ["C", 0.0, 0.3333, 0.4588], ["Si", 0.1667, 0.6667, 0.419], ["Si", 0.3333, 0.0, 0.419], ["Si", 0.1667, 0.1667, 0.419], ["Si", 0.3333, 0.5, 0.419], ["Si", 0.5, 0.8333, 0.419], ["Si", 0.5, 0.3333, 0.419], ["Si", 0.6667, 0.6667, 0.419], ["Si", 0.8333, 0.0, 0.419], ["Si", 0.6667, 0.1667, 0.419], ["Si", 0.8333, 0.5, 0.419], ["Si", 0.0, 0.8333, 0.419], ["Si", 0.0, 0.3333, 0.419], ["C", 1.0, 0.5, 0.4058], ["C", 0.1667, 0.8333, 0.4058], ["C", 0.0, 0.0, 0.4058], ["C", 0.1667, 0.3333, 0.4058], ["C", 0.3333, 0.6667, 0.4058], ["C", 0.3333, 0.1667, 0.4058], ["C", 0.5, 0.5, 0.4058], ["C", 0.6667, 0.8333, 0.4058], ["C", 0.5, 1.0, 0.4058], ["C", 0.6667, 0.3333, 0.4058], ["C", 0.8333, 0.6667, 0.4058], ["C", 0.8333, 0.1667, 0.4058], ["Si", 1.0, 0.5, 0.3658], ["Si", 0.1667, 0.8333, 0.3658], ["Si", 0.0, 0.0, 0.3658], ["Si", 0.1667, 0.3333, 0.3658], ["Si", 0.3333, 0.6667, 0.3658], ["Si", 0.3333, 0.1667, 0.3658], ["Si", 0.5, 0.5, 0.3658], ["Si", 0.6667, 0.8333, 0.3658], ["Si", 0.5, 1.0, 0.3658], ["Si", 0.6667, 0.3333, 0.3658], ["Si", 0.8333, 0.6667, 0.3658], ["Si", 0.8333, 0.1667, 0.3658], ["C", 0.1667, 0.6667, 0.3525], ["C", 0.3333, 0.0, 0.3525], ["C", 0.1667, 0.1667, 0.3525], ["C", 0.3333, 0.5, 0.3525], ["C", 0.5, 0.8333, 0.3525], ["C", 0.5, 0.3333, 0.3525], ["C", 0.6667, 0.6667, 0.3525], ["C", 0.8333, 0.0, 0.3525], ["C", 0.6667, 0.1667, 0.3525], ["C", 0.8333, 0.5, 0.3525], ["C", 0.0, 0.8333, 0.3525], ["C", 0.0, 0.3333, 0.3525], ["H", 0.1667, 0.6667, 0.3299], ["H", 0.3333, 0.0, 0.3299], ["H", 0.1667, 0.1667, 0.3299], ["H", 0.3333, 0.5, 0.3299], ["H", 0.5, 0.8333, 0.3299], ["H", 0.5, 0.3333, 0.3299], ["H", 0.6667, 0.6667, 0.3299], ["H", 0.8333, 0.0, 0.3299], ["H", 0.6667, 0.1667, 0.3299], ["H", 0.8333, 0.5, 0.3299], ["H", 0.0, 0.8333, 0.3299], ["H", 0.0, 0.3333, 0.3299], ["Si", 0.9983, 0.499, 0.999], ["Si", 0.165, 0.8299, 0.0002], ["Si", 0.0053, 0.0051, 0.9978], ["Si", 0.1697, 0.3385, 0.0017], ["Si", 0.336, 0.6685, 1.0], ["Si", 0.3336, 0.1659, 0.0003], ["Si", 0.4991, 0.5001, 0.9999], ["Si", 0.6677, 0.8314, 0.0007], ["Si", 0.4997, 0.0015, 0.0004], ["Si", 0.6674, 0.3377, 0.9995], ["Si", 0.8348, 0.6741, 0.9977], ["Si", 0.8324, 0.1679, 0.0], ["C", 0.1662, 0.6642, 0.0132], ["C", 0.3322, 0.9985, 0.0135], ["C", 0.1684, 0.1685, 0.0134], ["C", 0.3366, 0.504, 0.0144], ["C", 0.5017, 0.8352, 0.0137], ["C", 0.4996, 0.3336, 0.0133], ["C", 0.6664, 0.6655, 0.0136], ["C", 0.8357, 0.0021, 0.0129], ["C", 0.667, 0.1699, 0.0135], ["C", 0.8345, 0.5045, 0.0124], ["C", 0.0019, 0.8371, 0.013], ["C", 0.9979, 0.3336, 0.0135], ["Si", 0.1663, 0.6659, 0.0529], ["Si", 0.3329, 0.9996, 0.0531], ["Si", 0.1665, 0.1662, 0.0529], ["Si", 0.3345, 0.5012, 0.0534], ["Si", 0.5003, 0.8335, 0.0531], ["Si", 0.4999, 0.3334, 0.0529], ["Si", 0.6672, 0.6663, 0.0529], ["Si", 0.8342, 0.0005, 0.0527], ["Si", 0.6669, 0.1673, 0.053], ["Si", 0.8337, 0.5016, 0.0524], ["Si", 0.9995, 0.8336, 0.0525], ["Si", 0.9991, 0.3333, 0.0531], ["C", 0.1667, 0.5, 0.0663], ["C", 0.3333, 0.8333, 0.0663], ["C", 0.1667, 1.0, 0.0663], ["C", 0.3333, 0.3333, 0.0663], ["C", 0.5, 0.6667, 0.0663], ["C", 0.5, 0.1667, 0.0663], ["C", 0.6667, 0.5, 0.0663], ["C", 0.8333, 0.8333, 0.0663], ["C", 0.6667, 1.0, 0.0663], ["C", 0.8333, 0.3333, 0.0663], ["C", 0.0, 0.6667, 0.0663], ["C", 0.0, 0.1667, 0.0663], ["Si", 0.1667, 0.5, 0.1063], ["Si", 0.3333, 0.8333, 0.1063], ["Si", 0.1667, 1.0, 0.1063], ["Si", 0.3333, 0.3333, 0.1063], ["Si", 0.5, 0.6667, 0.1063], ["Si", 0.5, 0.1667, 0.1063], ["Si", 0.6667, 0.5, 0.1063], ["Si", 0.8333, 0.8333, 0.1063], ["Si", 0.6667, 1.0, 0.1063], ["Si", 0.8333, 0.3333, 0.1063], ["Si", 0.0, 0.6667, 0.1063], ["Si", 0.0, 0.1667, 0.1063], ["C", 0.1667, 0.6667, 0.1196], ["C", 0.3333, 0.0, 0.1196], ["C", 0.1667, 0.1667, 0.1196], ["C", 0.3333, 0.5, 0.1196], ["C", 0.5, 0.8333, 0.1196], ["C", 0.5, 0.3333, 0.1196], ["C", 0.6667, 0.6667, 0.1196], ["C", 0.8333, 0.0, 0.1196], ["C", 0.6667, 0.1667, 0.1196], ["C", 0.8333, 0.5, 0.1196], ["C", 0.0, 0.8333, 0.1196], ["C", 0.0, 0.3333, 0.1196], ["Si", 0.1667, 0.6667, 0.1594], ["Si", 0.3333, 0.0, 0.1594], ["Si", 0.1667, 0.1667, 0.1594], ["Si", 0.3333, 0.5, 0.1594], ["Si", 0.5, 0.8333, 0.1594], ["Si", 0.5, 0.3333, 0.1594], ["Si", 0.6667, 0.6667, 0.1594], ["Si", 0.8333, 0.0, 0.1594], ["Si", 0.6667, 0.1667, 0.1594], ["Si", 0.8333, 0.5, 0.1594], ["Si", 0.0, 0.8333, 0.1594], ["Si", 0.0, 0.3333, 0.1594], ["C", 1.0, 0.5, 0.1726], ["C", 0.1667, 0.8333, 0.1726], ["C", 0.0, 0.0, 0.1726], ["C", 0.1667, 0.3333, 0.1726], ["C", 0.3333, 0.6667, 0.1726], ["C", 0.3333, 0.1667, 0.1726], ["C", 0.5, 0.5, 0.1726], ["C", 0.6667, 0.8333, 0.1726], ["C", 0.5, 1.0, 0.1726], ["C", 0.6667, 0.3333, 0.1726], ["C", 0.8333, 0.6667, 0.1726], ["C", 0.8333, 0.1667, 0.1726], ["Si", 1.0, 0.5, 0.2126], ["Si", 0.1667, 0.8333, 0.2126], ["Si", 0.0, 0.0, 0.2126], ["Si", 0.1667, 0.3333, 0.2126], ["Si", 0.3333, 0.6667, 0.2126], ["Si", 0.3333, 0.1667, 0.2126], ["Si", 0.5, 0.5, 0.2126], ["Si", 0.6667, 0.8333, 0.2126], ["Si", 0.5, 1.0, 0.2126], ["Si", 0.6667, 0.3333, 0.2126], ["Si", 0.8333, 0.6667, 0.2126], ["Si", 0.8333, 0.1667, 0.2126], ["C", 0.1667, 0.6667, 0.2259], ["C", 0.3333, 0.0, 0.2259], ["C", 0.1667, 0.1667, 0.2259], ["C", 0.3333, 0.5, 0.2259], ["C", 0.5, 0.8333, 0.2259], ["C", 0.5, 0.3333, 0.2259], ["C", 0.6667, 0.6667, 0.2259], ["C", 0.8333, 0.0, 0.2259], ["C", 0.6667, 0.1667, 0.2259], ["C", 0.8333, 0.5, 0.2259], ["C", 0.0, 0.8333, 0.2259], ["C", 0.0, 0.3333, 0.2259], ["H", 0.1667, 0.6667, 0.2485], ["H", 0.3333, 0.0, 0.2485], ["H", 0.1667, 0.1667, 0.2485], ["H", 0.3333, 0.5, 0.2485], ["H", 0.5, 0.8333, 0.2485], ["H", 0.5, 0.3333, 0.2485], ["H", 0.6667, 0.6667, 0.2485], ["H", 0.8333, 0.0, 0.2485], ["H", 0.6667, 0.1667, 0.2485], ["H", 0.8333, 0.5, 0.2485], ["H", 0.0, 0.8333, 0.2485], ["H", 0.0, 0.3333, 0.2485], ["O", 0.1262, 0.743, 0.722], ["Y", 0.1788, 0.1077, 0.8585], ["Y", 0.8187, 0.3369, 0.9315], ["O", 0.0043, 0.4872, 0.6723], ["Y", 0.4878, 0.6497, 0.9334], ["O", 0.8381, 0.8259, 0.9101], ["O", 0.4974, 0.4978, 0.9656], ["Y", 0.5375, 0.5771, 0.6988], ["O", 0.2958, 0.661, 0.6119], ["O", 0.0964, 0.0264, 0.7263], ["O", 0.3651, 0.1789, 0.8329], ["O", 0.7735, 0.3882, 0.7231], ["Ga", 0.2319, 0.8361, 0.8267], ["O", 0.1619, 0.8181, 0.966], ["Y", 0.5086, 0.837, 0.827], ["N", 0.2481, 0.6897, 0.8494], ["O", 0.9246, 0.1589, 0.6737], ["Y", 0.3003, 0.116, 0.7883], ["Y", 0.3419, 0.176, 0.7165], ["O", 0.9952, 0.4863, 0.6118], ["O", 0.4607, 0.6259, 0.802], ["O", 0.8198, 0.1645, 0.9647], ["Y", 0.8287, 0.2259, 0.7108], ["Y", 0.902, 0.7058, 0.8093], ["O", 0.685, 0.9701, 0.7969], ["N", 0.964, 0.5594, 0.8994], ["Y", 0.0324, 0.0304, 0.6823], ["Y", 0.4683, 0.6908, 0.6381], ["O", 0.6585, 0.337, 0.615], ["O", 0.3763, 0.016, 0.6911], ["O", 0.718, 0.576, 0.8413], ["Y", 0.6105, 0.1173, 0.7756], ["Y", 0.2022, 0.5708, 0.7013], ["O", 0.3968, 0.0506, 0.7512], ["O", 0.1123, 0.8698, 0.7837], ["N", 0.0182, 0.8035, 0.6684], ["Y", 0.7765, 0.6184, 0.8859], ["O", 0.5533, 0.3095, 0.7877], ["O", 0.3177, 0.4008, 0.853], ["O", 0.8512, 0.2672, 0.7785], ["O", 0.1566, 0.8535, 0.6122], ["Ga", 0.842, 0.8222, 0.9507], ["N", 0.9106, 0.222, 0.9053], ["O", 0.9073, 0.57, 0.7727], ["O", 0.0079, 0.3483, 0.8345], ["N", 0.5014, 0.5187, 0.6152], ["O", 0.6558, 0.1247, 0.6768], ["Y", 0.3303, 0.3349, 0.643], ["Ga", 0.6638, 0.5105, 0.6302], ["N", 0.25, 0.1715, 0.6754], ["Y", 0.2785, 0.4414, 0.7578], ["N", 0.2423, 0.4942, 0.9114], ["Y", 0.6185, 0.7947, 0.7655], ["Y", 0.4972, 0.4188, 0.8232], ["Y", 0.7155, 0.0105, 0.6436], ["N", 0.2552, 0.1974, 0.9063], ["O", 0.2874, 0.7556, 0.6721], ["Y", 0.5081, 0.9132, 0.7026], ["Y", 0.8315, 0.5466, 0.6868], ["O", 0.8432, 0.1757, 0.6127], ["Y", 0.1272, 0.6748, 0.6372], ["Ga", 0.3482, 0.4135, 0.8917], ["N", 0.6079, 0.4541, 0.6685], ["Y", 0.1683, 0.65, 0.9352], ["N", 0.3947, 0.9296, 0.8033], ["Ga", 0.1938, 0.8571, 0.6878], ["Ga", 0.6562, 0.9855, 0.9509], ["O", 0.3495, 0.1768, 0.6148], ["Y", 0.091, 0.2372, 0.9321], ["Y", 0.1903, 0.9885, 0.9355], ["O", 0.6683, 0.346, 0.9653], ["O", 0.9903, 0.4919, 0.9645], ["Y", 0.0015, 0.3295, 0.6405], ["N", 0.5497, 0.5132, 0.905], ["N", 0.7774, 0.7328, 0.7758], ["O", 0.0623, 0.3972, 0.733], ["O", 0.5947, 0.9079, 0.9158], ["N", 0.6708, 0.8267, 0.9647], ["N", 0.0884, 0.8479, 0.849], ["Y", 0.0486, 0.421, 0.8779], ["O", 0.605, 0.8143, 0.6752], ["O", 0.3407, 0.6727, 0.9657], ["Y", 0.2259, 0.4981, 0.8207], ["O", 0.1668, 0.5657, 0.7805], ["O", 0.7646, 0.657, 0.7175], ["N", 0.2542, 0.8575, 0.9076], ["O", 0.335, 0.1591, 0.9659], ["Y", 0.4941, 0.1493, 0.6472], ["Y", 0.6764, 0.4797, 0.7538], ["N", 0.4462, 0.4127, 0.7348], ["N", 0.0095, 0.0035, 0.9614], ["Y", 0.8063, 0.0047, 0.8841], ["O", 0.5989, 0.2192, 0.9128], ["O", 0.9913, 0.0003, 0.6156], ["N", 0.4024, 0.7068, 0.7341], ["O", 0.1749, 0.353, 0.9686], ["O", 0.674, 0.03, 0.7363], ["O", 0.3319, 0.5131, 0.6717], ["O", 0.9567, 0.0567, 0.8486], ["Ga", 0.9786, 0.4479, 0.7647], ["O", 0.5069, 0.0033, 0.9662], ["Y", 0.2706, 0.7968, 0.7615], ["Y", 0.4865, 0.0075, 0.893], ["Y", 0.9479, 0.1651, 0.8076], ["N", 0.1975, 0.2767, 0.794], ["O", 0.6692, 0.8329, 0.6137], ["Y", 0.9674, 0.8075, 0.7442], ["Y", 0.4917, 0.3232, 0.9347], ["Ga", 0.1335, 0.7409, 0.8771], ["N", 0.5187, 0.9964, 0.6201], ["Ga", 0.9819, 0.8359, 0.6298], ["N", 0.842, 0.6591, 0.6157], ["O", 0.1677, 0.3356, 0.6138], ["O", 0.6178, 0.9796, 0.8613]]}, "structure_after_r2scan": {"lattice_angstrom": [[9.228, 5.328, 0.0], [-9.228, 5.328, 0.0], [0.0, 0.0, 47.379]], "sites_fractional": [["Si", 0.9963, 0.4958, 0.5769], ["Si", 0.1662, 0.8385, 0.5768], ["Si", 0.9977, 0.0007, 0.5795], ["Si", 0.1677, 0.3329, 0.5781], ["Si", 0.326, 0.6651, 0.5768], ["Si", 0.3374, 0.167, 0.5796], ["Si", 0.4992, 0.5026, 0.5785], ["Si", 0.6662, 0.8301, 0.5782], ["Si", 0.5033, 0.9964, 0.5826], ["Si", 0.664, 0.3307, 0.5791], ["Si", 0.8333, 0.6637, 0.5785], ["Si", 0.833, 0.1672, 0.5773], ["C", 0.1615, 0.6674, 0.5645], ["C", 0.3377, 0.0009, 0.5662], ["C", 0.1673, 0.1652, 0.5664], ["C", 0.331, 0.5, 0.5649], ["C", 0.4983, 0.8306, 0.5658], ["C", 0.4996, 0.3342, 0.5653], ["C", 0.6679, 0.6661, 0.5648], ["C", 0.8323, 0.9996, 0.5654], ["C", 0.6649, 0.1649, 0.5661], ["C", 0.8305, 0.4963, 0.5649], ["C", 0.9977, 0.8348, 0.5651], ["C", 0.0011, 0.3318, 0.5645], ["Si", 0.1656, 0.6669, 0.5249], ["Si", 0.3353, 0.0006, 0.526], ["Si", 0.1668, 0.166, 0.5259], ["Si", 0.3332, 0.4998, 0.5252], ["Si", 0.4998, 0.8334, 0.5258], ["Si", 0.5, 0.3335, 0.5257], ["Si", 0.6669, 0.6664, 0.5254], ["Si", 0.8333, 0.9996, 0.5254], ["Si", 0.6655, 0.166, 0.5259], ["Si", 0.8322, 0.499, 0.5253], ["Si", 0.999, 0.8337, 0.5253], ["Si", 0.0002, 0.3329, 0.525], ["C", 0.1667, 0.5, 0.5121], ["C", 0.3333, 0.8333, 0.5121], ["C", 0.1667, 1.0, 0.5121], ["C", 0.3333, 0.3333, 0.5121], ["C", 0.5, 0.6667, 0.5121], ["C", 0.5, 0.1667, 0.5121], ["C", 0.6667, 0.5, 0.5121], ["C", 0.8333, 0.8333, 0.5121], ["C", 0.6667, 1.0, 0.5121], ["C", 0.8333, 0.3333, 0.5121], ["C", 0.0, 0.6667, 0.5121], ["C", 0.0, 0.1667, 0.5121], ["Si", 0.1667, 0.5, 0.4721], ["Si", 0.3333, 0.8333, 0.4721], ["Si", 0.1667, 1.0, 0.4721], ["Si", 0.3333, 0.3333, 0.4721], ["Si", 0.5, 0.6667, 0.4721], ["Si", 0.5, 0.1667, 0.4721], ["Si", 0.6667, 0.5, 0.4721], ["Si", 0.8333, 0.8333, 0.4721], ["Si", 0.6667, 1.0, 0.4721], ["Si", 0.8333, 0.3333, 0.4721], ["Si", 0.0, 0.6667, 0.4721], ["Si", 0.0, 0.1667, 0.4721], ["C", 0.1667, 0.6667, 0.4588], ["C", 0.3333, 0.0, 0.4588], ["C", 0.1667, 0.1667, 0.4588], ["C", 0.3333, 0.5, 0.4588], ["C", 0.5, 0.8333, 0.4588], ["C", 0.5, 0.3333, 0.4588], ["C", 0.6667, 0.6667, 0.4588], ["C", 0.8333, 0.0, 0.4588], ["C", 0.6667, 0.1667, 0.4588], ["C", 0.8333, 0.5, 0.4588], ["C", 0.0, 0.8333, 0.4588], ["C", 0.0, 0.3333, 0.4588], ["Si", 0.1667, 0.6667, 0.419], ["Si", 0.3333, 0.0, 0.419], ["Si", 0.1667, 0.1667, 0.419], ["Si", 0.3333, 0.5, 0.419], ["Si", 0.5, 0.8333, 0.419], ["Si", 0.5, 0.3333, 0.419], ["Si", 0.6667, 0.6667, 0.419], ["Si", 0.8333, 0.0, 0.419], ["Si", 0.6667, 0.1667, 0.419], ["Si", 0.8333, 0.5, 0.419], ["Si", 0.0, 0.8333, 0.419], ["Si", 0.0, 0.3333, 0.419], ["C", 1.0, 0.5, 0.4058], ["C", 0.1667, 0.8333, 0.4058], ["C", 0.0, 0.0, 0.4058], ["C", 0.1667, 0.3333, 0.4058], ["C", 0.3333, 0.6667, 0.4058], ["C", 0.3333, 0.1667, 0.4058], ["C", 0.5, 0.5, 0.4058], ["C", 0.6667, 0.8333, 0.4058], ["C", 0.5, 1.0, 0.4058], ["C", 0.6667, 0.3333, 0.4058], ["C", 0.8333, 0.6667, 0.4058], ["C", 0.8333, 0.1667, 0.4058], ["Si", 1.0, 0.5, 0.3658], ["Si", 0.1667, 0.8333, 0.3658], ["Si", 0.0, 0.0, 0.3658], ["Si", 0.1667, 0.3333, 0.3658], ["Si", 0.3333, 0.6667, 0.3658], ["Si", 0.3333, 0.1667, 0.3658], ["Si", 0.5, 0.5, 0.3658], ["Si", 0.6667, 0.8333, 0.3658], ["Si", 0.5, 1.0, 0.3658], ["Si", 0.6667, 0.3333, 0.3658], ["Si", 0.8333, 0.6667, 0.3658], ["Si", 0.8333, 0.1667, 0.3658], ["C", 0.1667, 0.6667, 0.3525], ["C", 0.3333, 0.0, 0.3525], ["C", 0.1667, 0.1667, 0.3525], ["C", 0.3333, 0.5, 0.3525], ["C", 0.5, 0.8333, 0.3525], ["C", 0.5, 0.3333, 0.3525], ["C", 0.6667, 0.6667, 0.3525], ["C", 0.8333, 0.0, 0.3525], ["C", 0.6667, 0.1667, 0.3525], ["C", 0.8333, 0.5, 0.3525], ["C", 0.0, 0.8333, 0.3525], ["C", 0.0, 0.3333, 0.3525], ["H", 0.1667, 0.6667, 0.3299], ["H", 0.3333, 0.0, 0.3299], ["H", 0.1667, 0.1667, 0.3299], ["H", 0.3333, 0.5, 0.3299], ["H", 0.5, 0.8333, 0.3299], ["H", 0.5, 0.3333, 0.3299], ["H", 0.6667, 0.6667, 0.3299], ["H", 0.8333, 0.0, 0.3299], ["H", 0.6667, 0.1667, 0.3299], ["H", 0.8333, 0.5, 0.3299], ["H", 0.0, 0.8333, 0.3299], ["H", 0.0, 0.3333, 0.3299], ["Si", 0.0015, 0.4988, 0.9987], ["Si", 0.1665, 0.8292, 0.9996], ["Si", 0.0042, 0.0058, 0.9975], ["Si", 0.1686, 0.337, 0.0011], ["Si", 0.3366, 0.6675, 0.9994], ["Si", 0.3339, 0.1663, 0.9998], ["Si", 0.4971, 0.497, 0.9993], ["Si", 0.6698, 0.8338, 0.9998], ["Si", 0.4977, 0.0005, 0.0002], ["Si", 0.6659, 0.3349, 0.9992], ["Si", 0.8345, 0.6665, 0.0073], ["Si", 0.831, 0.1674, 0.9994], ["C", 0.1673, 0.6645, 0.0128], ["C", 0.3307, 0.998, 0.0132], ["C", 0.168, 0.1674, 0.013], ["C", 0.3365, 0.5029, 0.0138], ["C", 0.5027, 0.8345, 0.013], ["C", 0.5002, 0.3333, 0.013], ["C", 0.6661, 0.6652, 0.0131], ["C", 0.8359, 0.0018, 0.0123], ["C", 0.6659, 0.1684, 0.0131], ["C", 0.835, 0.4998, 0.0132], ["C", 0.0013, 0.8359, 0.0125], ["C", 0.9974, 0.3325, 0.0131], ["Si", 0.1672, 0.6658, 0.0527], ["Si", 0.3331, 0.9994, 0.0529], ["Si", 0.1664, 0.1664, 0.0527], ["Si", 0.3339, 0.5004, 0.0531], ["Si", 0.5006, 0.8337, 0.0528], ["Si", 0.4992, 0.3327, 0.0529], ["Si", 0.6655, 0.6662, 0.0538], ["Si", 0.8342, 0.0012, 0.0525], ["Si", 0.6662, 0.1668, 0.0528], ["Si", 0.8337, 0.499, 0.0537], ["Si", 0.001, 0.8347, 0.0535], ["Si", 0.9993, 0.3331, 0.0528], ["C", 0.1667, 0.5, 0.0663], ["C", 0.3333, 0.8333, 0.0663], ["C", 0.1667, 1.0, 0.0663], ["C", 0.3333, 0.3333, 0.0663], ["C", 0.5, 0.6667, 0.0663], ["C", 0.5, 0.1667, 0.0663], ["C", 0.6667, 0.5, 0.0663], ["C", 0.8333, 0.8333, 0.0663], ["C", 0.6667, 1.0, 0.0663], ["C", 0.8333, 0.3333, 0.0663], ["C", 0.0, 0.6667, 0.0663], ["C", 0.0, 0.1667, 0.0663], ["Si", 0.1667, 0.5, 0.1063], ["Si", 0.3333, 0.8333, 0.1063], ["Si", 0.1667, 1.0, 0.1063], ["Si", 0.3333, 0.3333, 0.1063], ["Si", 0.5, 0.6667, 0.1063], ["Si", 0.5, 0.1667, 0.1063], ["Si", 0.6667, 0.5, 0.1063], ["Si", 0.8333, 0.8333, 0.1063], ["Si", 0.6667, 1.0, 0.1063], ["Si", 0.8333, 0.3333, 0.1063], ["Si", 0.0, 0.6667, 0.1063], ["Si", 0.0, 0.1667, 0.1063], ["C", 0.1667, 0.6667, 0.1196], ["C", 0.3333, 0.0, 0.1196], ["C", 0.1667, 0.1667, 0.1196], ["C", 0.3333, 0.5, 0.1196], ["C", 0.5, 0.8333, 0.1196], ["C", 0.5, 0.3333, 0.1196], ["C", 0.6667, 0.6667, 0.1196], ["C", 0.8333, 0.0, 0.1196], ["C", 0.6667, 0.1667, 0.1196], ["C", 0.8333, 0.5, 0.1196], ["C", 0.0, 0.8333, 0.1196], ["C", 0.0, 0.3333, 0.1196], ["Si", 0.1667, 0.6667, 0.1594], ["Si", 0.3333, 0.0, 0.1594], ["Si", 0.1667, 0.1667, 0.1594], ["Si", 0.3333, 0.5, 0.1594], ["Si", 0.5, 0.8333, 0.1594], ["Si", 0.5, 0.3333, 0.1594], ["Si", 0.6667, 0.6667, 0.1594], ["Si", 0.8333, 0.0, 0.1594], ["Si", 0.6667, 0.1667, 0.1594], ["Si", 0.8333, 0.5, 0.1594], ["Si", 0.0, 0.8333, 0.1594], ["Si", 0.0, 0.3333, 0.1594], ["C", 1.0, 0.5, 0.1726], ["C", 0.1667, 0.8333, 0.1726], ["C", 0.0, 0.0, 0.1726], ["C", 0.1667, 0.3333, 0.1726], ["C", 0.3333, 0.6667, 0.1726], ["C", 0.3333, 0.1667, 0.1726], ["C", 0.5, 0.5, 0.1726], ["C", 0.6667, 0.8333, 0.1726], ["C", 0.5, 1.0, 0.1726], ["C", 0.6667, 0.3333, 0.1726], ["C", 0.8333, 0.6667, 0.1726], ["C", 0.8333, 0.1667, 0.1726], ["Si", 1.0, 0.5, 0.2126], ["Si", 0.1667, 0.8333, 0.2126], ["Si", 0.0, 0.0, 0.2126], ["Si", 0.1667, 0.3333, 0.2126], ["Si", 0.3333, 0.6667, 0.2126], ["Si", 0.3333, 0.1667, 0.2126], ["Si", 0.5, 0.5, 0.2126], ["Si", 0.6667, 0.8333, 0.2126], ["Si", 0.5, 1.0, 0.2126], ["Si", 0.6667, 0.3333, 0.2126], ["Si", 0.8333, 0.6667, 0.2126], ["Si", 0.8333, 0.1667, 0.2126], ["C", 0.1667, 0.6667, 0.2259], ["C", 0.3333, 0.0, 0.2259], ["C", 0.1667, 0.1667, 0.2259], ["C", 0.3333, 0.5, 0.2259], ["C", 0.5, 0.8333, 0.2259], ["C", 0.5, 0.3333, 0.2259], ["C", 0.6667, 0.6667, 0.2259], ["C", 0.8333, 0.0, 0.2259], ["C", 0.6667, 0.1667, 0.2259], ["C", 0.8333, 0.5, 0.2259], ["C", 0.0, 0.8333, 0.2259], ["C", 0.0, 0.3333, 0.2259], ["H", 0.1667, 0.6667, 0.2485], ["H", 0.3333, 0.0, 0.2485], ["H", 0.1667, 0.1667, 0.2485], ["H", 0.3333, 0.5, 0.2485], ["H", 0.5, 0.8333, 0.2485], ["H", 0.5, 0.3333, 0.2485], ["H", 0.6667, 0.6667, 0.2485], ["H", 0.8333, 0.0, 0.2485], ["H", 0.6667, 0.1667, 0.2485], ["H", 0.8333, 0.5, 0.2485], ["H", 0.0, 0.8333, 0.2485], ["H", 0.0, 0.3333, 0.2485], ["O", 0.1326, 0.7344, 0.7215], ["Y", 0.1832, 0.1055, 0.8576], ["Y", 0.8264, 0.3394, 0.9309], ["O", 0.0068, 0.482, 0.6716], ["Y", 0.4867, 0.6464, 0.9326], ["O", 0.8498, 0.8493, 0.906], ["O", 0.5012, 0.5, 0.9649], ["Y", 0.5406, 0.5727, 0.6986], ["O", 0.3013, 0.6602, 0.6114], ["O", 0.1012, 0.0129, 0.7249], ["O", 0.3732, 0.1676, 0.8332], ["O", 0.7671, 0.374, 0.7215], ["Ga", 0.2368, 0.8247, 0.8269], ["O", 0.158, 0.8188, 0.9654], ["Y", 0.5167, 0.8322, 0.8264], ["N", 0.2398, 0.6734, 0.8494], ["O", 0.9269, 0.1508, 0.6728], ["Y", 0.3054, 0.1018, 0.7884], ["Y", 0.3451, 0.1678, 0.716], ["O", 0.9982, 0.4849, 0.6115], ["O", 0.4639, 0.6219, 0.7997], ["O", 0.8135, 0.1604, 0.964], ["Y", 0.8309, 0.2168, 0.71], ["Y", 0.9098, 0.6974, 0.8079], ["O", 0.6894, 0.9614, 0.7963], ["N", 0.9685, 0.5674, 0.8989], ["Y", 0.036, 0.0245, 0.6818], ["Y", 0.4704, 0.6838, 0.6381], ["O", 0.6584, 0.3338, 0.6142], ["O", 0.3797, 0.0097, 0.6905], ["O", 0.729, 0.5663, 0.8407], ["Y", 0.6157, 0.1081, 0.775], ["Y", 0.2043, 0.5624, 0.7008], ["O", 0.4011, 0.0402, 0.751], ["O", 0.117, 0.8601, 0.7823], ["N", 0.0241, 0.7983, 0.6676], ["Y", 0.7874, 0.6266, 0.8844], ["O", 0.5595, 0.2979, 0.7872], ["O", 0.3333, 0.3972, 0.8517], ["O", 0.856, 0.2574, 0.7777], ["O", 0.1563, 0.8467, 0.6116], ["Ga", 0.8452, 0.8832, 0.9436], ["N", 0.9256, 0.2354, 0.9036], ["O", 0.9137, 0.5616, 0.7706], ["O", 0.0171, 0.3417, 0.8343], ["N", 0.5007, 0.5135, 0.6145], ["O", 0.6587, 0.1189, 0.6761], ["Y", 0.332, 0.33, 0.6425], ["Ga", 0.6641, 0.5074, 0.6294], ["N", 0.2529, 0.1665, 0.6751], ["Y", 0.2897, 0.4382, 0.7576], ["N", 0.254, 0.497, 0.9097], ["Y", 0.6221, 0.7835, 0.7653], ["Y", 0.51, 0.4024, 0.8236], ["Y", 0.7165, 0.0058, 0.6427], ["N", 0.268, 0.2019, 0.9047], ["O", 0.2917, 0.7494, 0.672], ["Y", 0.5107, 0.9061, 0.7022], ["Y", 0.831, 0.5371, 0.6859], ["O", 0.8437, 0.1726, 0.612], ["Y", 0.1331, 0.6715, 0.637], ["Ga", 0.3621, 0.4153, 0.8902], ["N", 0.6094, 0.451, 0.6674], ["Y", 0.1713, 0.6573, 0.9353], ["N", 0.3976, 0.9175, 0.8028], ["Ga", 0.197, 0.8509, 0.6878], ["Ga", 0.6452, 0.9871, 0.9505], ["O", 0.3504, 0.1731, 0.6141], ["Y", 0.1123, 0.2583, 0.9291], ["Y", 0.1996, 0.9955, 0.9351], ["O", 0.675, 0.3501, 0.9651], ["O", 0.9927, 0.4953, 0.9642], ["Y", 0.0021, 0.3238, 0.6399], ["N", 0.5624, 0.5202, 0.904], ["N", 0.7831, 0.7235, 0.7749], ["O", 0.0652, 0.3893, 0.7325], ["O", 0.6044, 0.9205, 0.9144], ["N", 0.6722, 0.8294, 0.9631], ["N", 0.0944, 0.8473, 0.8474], ["Y", 0.0606, 0.4374, 0.8761], ["O", 0.6081, 0.8097, 0.6747], ["O", 0.3422, 0.6728, 0.9649], ["Y", 0.236, 0.4883, 0.82], ["O", 0.172, 0.5561, 0.7804], ["O", 0.7684, 0.648, 0.7168], ["N", 0.2603, 0.8637, 0.9069], ["O", 0.3398, 0.1642, 0.9653], ["Y", 0.4961, 0.1443, 0.6464], ["Y", 0.6795, 0.4688, 0.7527], ["N", 0.4515, 0.4064, 0.734], ["N", 0.0155, 0.0065, 0.9607], ["Y", 0.8136, 0.0234, 0.8814], ["O", 0.6064, 0.2227, 0.9121], ["O", 0.9909, 0.9949, 0.6151], ["N", 0.4069, 0.6946, 0.733], ["O", 0.1727, 0.3506, 0.968], ["O", 0.6778, 0.0224, 0.7357], ["O", 0.335, 0.5078, 0.6711], ["O", 0.9594, 0.05, 0.8471], ["Ga", 0.9858, 0.4388, 0.7646], ["O", 0.4971, 0.0009, 0.9658], ["Y", 0.2736, 0.7852, 0.7613], ["Y", 0.4905, 0.0148, 0.8914], ["Y", 0.9536, 0.1584, 0.8068], ["N", 0.2006, 0.2648, 0.7932], ["O", 0.6667, 0.8287, 0.6129], ["Y", 0.9716, 0.7956, 0.7432], ["Y", 0.5013, 0.3275, 0.9344], ["Ga", 0.136, 0.7459, 0.8771], ["N", 0.5207, 0.9959, 0.6189], ["Ga", 0.984, 0.8309, 0.6293], ["N", 0.8413, 0.6573, 0.6149], ["O", 0.1696, 0.333, 0.6133], ["O", 0.6192, 0.9864, 0.8594]]}, "definitions": "The barrier for holes is the channel's valence edge less the insulator's, and that for electrons is the insulator's conduction edge less the channel's. By our own rule, the glass's valence edge passes over one filled level for every 20 anions, which in oxides usually puts it 0.2 to 0.7 eV under the highest, and with nitrogen can put it further. Its conduction edge passes over up to as many empty levels that are spread over fewer than ten atoms.", "run_times": ["r²SCAN and HSE06 on the channel's crystal (8 atoms): 8 s on 16 vCPUs (Intel Xeon).", "melt, quench and vibrations of the glass with PET-MAD, 6 runs (106 atoms): 1,852 to 4,318 s each on 4 vCPUs (AMD EPYC).", "r²SCAN relaxation of the glass in the DFT code, 6 runs (106 atoms): 170 to 486 s each on 16 vCPUs (Intel Xeon).", "levels of the glass in the DFT code, once with HSE06 and twice with dielectric-dependent PBE0, 6 runs (106 atoms): 339 to 698 s each on 16 vCPUs (Intel Xeon).", "melt and quench of the insulator on the channel with PET-MAD, 10 runs (282 atoms): 1,241 to 2,093 s each on 16 vCPUs (AMD EPYC).", "r²SCAN relaxation of the stack in the DFT code, 10 runs (378 atoms): 230 to 674 s each on 16 vCPUs (Intel Xeon)."]}